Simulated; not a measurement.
{"formula": "V3Co2Rh3", "space_group": "Immm", "property": "magnetic moments under pressure", "method": {"name": "r²SCAN, from cells of slightly less and more volume with the shape and atoms relaxed, at 0 K", "program": "dft", "known_error": "In our tests of r²SCAN on three strongly magnetic metals, the net moment's fall with pressure was within 12% of the measured one in two of them, but three times too small in YFe₂, and in 29 crystals whose d ln m/d ln V was 1 or more, another meta-GGA found no magnetic order in half, and typically differed by a factor of two in the rest."}, "notes": ["The remaining notes are on the crystal's structure and ground state.", "r²SCAN puts the magnetic metals Cr, Fe and Co too low in energy beside many of their compounds, so one that has been made can seem unstable, most of all where that element is among its competing phases.", "r²SCAN can give a metal moments that are too large, or that the real one lacks, and can choose the wrong order."], "caution": "The crystal's structure or ground state is in some doubt; see the notes after the results.", "values": {"log_moment_slope_with_log_volume": 4.71, "hydrostatic_bulk_modulus_GPa": 192}, "structure": {"cell": {"a": 3.548, "b": 3.774, "c": 15.315}, "sites": [["V", "2a", 0, 0, 0], ["V", "4j", 0.5, 0, 0.362], ["Co", "4i", 0, 0, 0.252], ["Rh", "2c", 0.5, 0.5, 0], ["Rh", "4j", 0.5, 0, 0.1284]], "relaxed_in": "r²SCAN", "starting_structure": "a calculated one from the Alexandria database"}, "ground_state": {"method": "r²SCAN", "program": "dft", "energy_above_hull_meV_per_atom": 85, "magnetic_order": "ferrimagnetic", "kind_of_order_is_decided_in_this_method": false}, "notes_on_the_results": {"notes": ["With 2% less and more volume (steps of 0.02 in ln V), and the shape and atoms relaxed, in the same magnetic order, the pressure changes by +3.99 and −3.70 GPa, which is a bulk modulus of 192 GPa. Each 1% of volume changes a by 0.23%, b by 0.28% and c by 0.49%.", "The integral of the spin density's size, which is 0.91 μB per atom, changes by −10.35% when squeezed and by +8.47% when stretched, so d ln m/d ln V is 4.71. The net moment changes by +0.125 and −0.092 μB per formula unit.", "The remaining notes are on the crystal's structure and ground state.", "The magnetic order is undecided, since the lowest states are too close to rank with confidence."]}, "run_times": {"this_property": ["r²SCAN relaxation in a fixed cell, 8 runs (8 atoms, 1,125 k-points, spin-polarised): from 23 s to 1.7 min (both of those: 4 steps) on 16 vCPUs, summing to 8.1 min."]}}